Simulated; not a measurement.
{"formula": "Na3VBr6", "space_group": "C2", "property": "magnetic ordering temperature, exchange couplings and magnons", "method": {"name": "r²SCAN+U+rVV10 (U = 1 eV on V) fit to collinear orders' energies, with a classical Monte Carlo", "program": "The DFT code and UppASD 6.0.2", "known_error": "On oxides and fluorides with a U it was mostly too low, and came within a quarter of the measured ordering temperature for 7 of 9 in our first test but only 1 of 11 in a second, where it gave 0.1 to 2 times the measured one, and it was far too high for a ferromagnetic iodide."}, "notes": ["These values belong to the calculated collinear order, which may well not be the real one, and another order would have others.", "The couplings are from the energies of collinear orders, with the relaxed crystal held. 16 runs were made, in cells of up to 40 atoms. The k-meshes have 12 to 24 points.", "The model leaves out anisotropy, which can hold a collinear order against a small gain.", "The Curie–Weiss temperature is much rougher than an ordering temperature, and can have the wrong sign where couplings compete.", "A coupling's neighbours are the number of such pairs that an atom of its first site has, on average.", "With the same couplings, quantum spins S would have mean-field and Curie–Weiss temperatures (S + 1)/S times as large as these classical ones.", "With a U the couplings and magnons may still be too strong. Classical spins order too low, which can hide that in the temperature.", "The remaining notes are on the crystal's structure and ground state.", "In our tests on five chlorides and bromides, the gap in r²SCAN with a U was up to 1.5 eV too narrow.", "r²SCAN+U+rVV10 can choose the wrong magnetic order, or give one to a crystal that really has none."], "caution": "Some of these results are doubtful; see the notes after them.", "structure": {"cell": {"a": 7.1, "b": 12.073, "c": 6.946, "beta": 110.69}, "sites": [["Na", "2a", 0, 0, 0], ["Na", "2a", 0, 0.331, 0], ["Na", "2b", 0, 0.8427, 0.5], ["V", "2a", 0, 0.664, 0], ["Br", "4c", 0.2159, 0.6644, 0.7719], ["Br", "4c", 0.2283, 0.813, 0.2319], ["Br", "4c", 0.2299, 0.5143, 0.233]], "relaxed_in": "r²SCAN+U+rVV10 (U = 1 eV on V)", "starting_structure": "a calculated one, made by putting other elements into a structure from the Materials Project or the Crystallography Open Database and relaxing it with the learned potential PET-OMat"}, "values": {"curie_temperature_K": null, "mean_field_temperature_K": null, "curie_weiss_temperature_K": 0.082, "model_keeps_the_order": false, "magnon_bandwidth_meV": null, "mean_spins_with_what_they_induce_μB": {"V": 2.0}, "chief_couplings": [{"pair": "V–V", "distance_Å": 6.95, "neighbours": 2, "J_meV": -0.08}, {"pair": "V–V", "distance_Å": 7.0, "neighbours": 4, "J_meV": 0.01}, {"pair": "V–V", "distance_Å": 7.1, "neighbours": 2, "J_meV": 0.01}, {"pair": "V–V", "distance_Å": 7.99, "neighbours": 2, "J_meV": 0.02}, {"pair": "V–V", "distance_Å": 8.94, "neighbours": 4, "J_meV": 0.02}]}, "ground_state": {"method": "r²SCAN+U+rVV10", "program": "dft", "energy_above_hull_meV_per_atom": 33, "magnetic_order": "ferromagnetic", "kind_of_order_is_decided_in_this_method": false}, "notes_on_the_results": {"notes": ["They are fitted to E = −Σ J e·e over pairs of unit vectors, so a positive J favours parallel spins. There are 5 couplings, out to 8.9 Å, which take in those of longer bonds. The fit misses the energies by 0.00 meV per spin, where those energies span 0.21 meV per spin. One of the orders lies 0.08 meV per spin below the calculated order.", "All of one atom's couplings add up to: V +0.02 meV.", "Cooled in UppASD, the model ends in a spiral with a period of about 13 Å, 0.09 meV per spin below this order. That gain is 89.0% of the cooled state's energy. In that state the V–V pairs at 6.95 Å that are parallel in this order have a mean cosine of −0.92, and the V–V pairs at 8.94 Å that are parallel in this order have a mean cosine of +0.20.", "In a classical Monte Carlo (UppASD) the cooled state orders at 0.30 K, against 0.74 K in mean field. Since that state isn't the collinear order that was calculated, neither of its temperatures is given as a value.", "The remaining notes are on the crystal's structure and ground state.", "The magnetic order is undecided, since the lowest states are too close to rank with confidence.", "The gap depends on the order: in r²SCAN+U+rVV10 and on the same k-points, another state, with opposed spins and no net moment, has a gap that is 0.20 eV wider."]}, "run_times": {"this_property": ["r²SCAN+U+rVV10 single point, 16 runs (spin-polarised): from 6 s (20 atoms, 24 k-points) to 53 s (40 atoms, 12 k-points) on 16 vCPUs, summing to 6.5 min.", "UppASD, classical Heisenberg Monte Carlo temperature scan with the model's ground state (1 spin and 7 couplings per cell, supercells of some thousands of spins): 51 s on 16 vCPUs (AMD EPYC).", "Together these used 2.0 vCPU-hours."]}}